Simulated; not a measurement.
{"film": "amorphous In–Ga–Zn oxide (In:Ga:Zn = 2:1:3)", "defect": "one H in an oxygen vacancy", "method": "Plane-wave PAW DFT in VASP 6.6.1, with the potentials In_d, Ga_d_GW, Zn, O and H, at 450 eV, in a periodic amorphous cell of about 72 metal atoms, made self-consistent at the one k-point (¼, ¼, ¼). Each run begins with a rough one in PBEsol, which in a charged cell gives a BRMIX warning, as it starts from neutral atoms. Every run is a single point at a structure that r²SCAN relaxed in our DFT code, in a cell that a learned potential had quenched. A defect's structure is a minimum from a search about one site. It needn't be the lowest there, nor its charge the stable one. The cell has one defect for about 100 O, and a uniform background cancels any charge. Its O are matched to the perfect film's by the least movement, which also names any vacant site, and a distance from the defect is from the nearest of that site and its H. r²SCAN and LAK are meta-GGAs, and HSE06 is a screened hybrid. A quadrupole coupling, as NMR sees it, is C_Q = eQV_zz/h, where V_zz is the largest principal value in size of the electric field gradient at the nucleus, with the atoms at rest and no spin. η is that tensor's asymmetry, from 0 to 1, and near 1 the sign of C_Q means little. Q is 2.85783 for ²H, −25.58 for ¹⁷O, 772 for ¹¹⁵In, 107 for ⁷¹Ga and 122 for ⁶⁷Zn, in mb (Pyykkö, Mol. Phys. 116, 1328, 2018), the last good to 8%. The cores are frozen, so their polarisation is left out. The atoms described are any H, any hydroxyl's O, the nearest metal to any H on metal and, where electrons are trapped, the nearby metal or pair of metals whose spheres gain most s electrons in r²SCAN. Beside an H, those must also match the metals that hold the electrons in our DFT code. If that leaves no O or no metal, the most changed one is added, which is that within 4 Å whose 1s level the defect moves most, up or down. In, Ga and Zn count as bonded to O within 2.65, 2.35 and 2.5 Å, and to H within 2.45, 2.2 and 2.25, and H to O within 1.3.", "film's_making": "The film is modelled by 7 cubic, periodic and stoichiometric cells of 162 atoms, with no surface and no hydrogen of their own. A learned potential cooled each from a melt, at 10 K/ps from 1,900 to 700 K, at no pressure. 3 more of this film's cells were dropped for beginning to crystallise. r²SCAN relaxed the cells to zero pressure, though a cube keeps a shear stress of about 1 GPa, and aged them: it put a vacancy (neutral, and +2) or a proton at each O, or a hydride beside each metal atom, relaxed, undid that and relaxed again, and kept any form that was over 0.04 eV lower with no O–O or metal–metal bond. A wider search can still find lower ones. A sputtered or ALD film isn't made so, and its structure may differ.", "known_errors": "Against PySCF's r²SCAN with all electrons in 11 small molecules, the gradients at In, Ga and Zn were on average 10 to 12% too small with the usual potentials, and 2 to 4% with semicore ones, which free the next s and p shells. With either they were about 4% too small at O, and 3% too large at H. In four cells of amorphous InGaZnO₄, semicore potentials raised In's by 10%, Ga's by 9% and Zn's by 4%. No value here is corrected for that. In five defects' cells with the usual potentials, a cutoff of 600 eV or four k-points moved an element's in r²SCAN by under 1% on average. No larger cell was tried, and no second code has repeated a film.", "lab_check": "Against seven measured couplings of Zn, Ga and O in crystalline oxides and hydroxides, r²SCAN's median miss was 20%, which misses our bar of 15%, LAK's 20% and HSE06's 18%. r²SCAN's were 20 to 26% too small at three Ga, 43% at the one Zn, and up to 17% too large at three O. With semicore potentials, which we tried afterwards, its median miss was 18%. We found none at In or H, or in a film.", "series": "Quadrupole couplings: single H atoms in oxygen vacancies in amorphous In–Ga–Zn oxide (In:Ga:Zn = 2:1:3)", "cell": {"name": "cell 1, site 112, from a later search", "atoms_with_no_defect": "In24 Ga12 Zn36 O90", "side_Å": 12.56, "film's_density_g/cm³": 6.06}, "charge": "−1", "hydrogen_is": "H on metal", "metals_about_the_vacant_site_in_the_perfect_film": "In2GaZn", "atoms_within_4_Å_of_the_defect_or_described_below,_by_their_numbers_in_this_cell,_xyz_in_Å": "the vacant site: -1.27 -1.43 0.41; H 161: 0.00 0.00 0.00; Zn 54: 1.42 -0.75 -0.03; In 9: -2.17 -0.62 -0.91; Zn 36: 0.24 1.19 -1.55; In 3: -1.55 -3.60 0.16; Ga 34: -2.63 -1.05 2.33; O 129: -2.16 -2.84 2.15; O 133: -1.61 1.60 -0.94; O 148: 2.03 -0.26 1.76; O 155: 1.15 2.55 -0.19; O 144: 1.76 0.19 -2.17; O 100: 1.14 -2.46 -1.00; O 95: -1.22 -0.19 3.07; O 157: -0.87 -0.98 -2.64; Zn 69: 2.28 1.57 1.14; Ga 30: 0.91 -1.43 -2.55; O 150: -3.60 0.32 1.51; O 98: -2.53 -3.38 -1.76; Zn 44: 0.70 -0.66 3.07; O 152: -0.83 2.51 2.21; O 80: 0.09 -4.54 1.20; In 6: -0.94 3.39 0.33; Zn 68: -0.63 -3.23 3.51; O 113: 3.52 -0.91 -0.43; Zn 45: -2.71 1.89 2.19; O 90: -0.61 2.07 -3.36; O 156: 1.27 -2.62 3.25", "about_this_form": ["In r²SCAN this form's highest filled level lies over the conduction edge or within 0.3 eV of it, so in a larger cell the band may take its electrons.", "Its H is bonded as at charge +1, and metals nearby trap the two further electrons. Except in Ga-rich films with no In, such forms nearly always lie over their site's form at +1 in HSE06, even with the Fermi level at the conduction edge.", "The film doesn't go back once this defect is undone, so its changes include a lasting rearrangement."], "nuclei": [{"nucleus": "²H of atom 161", "is": "an H on metal", "neighbours_(and_how_many_O_each_metal_has)": "Zn at 1.61 Å (4 O), Zn at 1.96 Å (4 O), In at 2.43 Å (3 O); nearest O at 2.45 and 2.70 Å", "C_Q_MHz": {"r²SCAN": 0.051, "LAK": 0.053, "HSE06": 0.052}, "η": {"r²SCAN": 0.32, "LAK": 0.32, "HSE06": 0.34}}, {"nucleus": "¹⁷O of atom 148", "is": "the most changed O within 4 Å", "neighbours_(and_how_many_O_each_metal_has)": "Zn at 1.90 Å (4 O), Zn at 1.95 Å (4 O), Zn at 1.96 Å (4 O), In at 2.16 Å (6 O)", "from_the_defect_Å": 2.7, "in_the_perfect_film": "Zn at 1.87 Å (3 O), Zn at 1.95 Å (4 O), Zn at 1.96 Å (4 O), In at 2.31 Å (6 O)", "moved_from_there_Å": 0.34, "in_the_perfect_film_in_r²SCAN": {"C_Q_MHz": 2.28, "η": 0.58}, "C_Q_MHz": {"r²SCAN": 1.45, "LAK": 1.33, "HSE06": 1.58}, "η": {"r²SCAN": 0.48, "LAK": 0.59, "HSE06": 0.38}}, {"nucleus": "⁶⁷Zn of atom 54", "is": "the nearest metal to an H on metal", "neighbours": "O at 1.96, 1.98, 2.14 and 2.37 Å; H at 1.61 Å; nearest metal Ga at 2.65 Å", "from_the_defect_Å": 1.61, "in_the_perfect_film": "O at 1.87, 1.91 and 1.93 Å; nearest metal Ga at 2.80 Å", "moved_from_there_Å": 0.99, "in_the_perfect_film_in_r²SCAN": {"C_Q_MHz": 53.8, "η": 0.3}, "C_Q_MHz": {"r²SCAN": 34.1, "LAK": 34.8, "HSE06": 34.8}, "η": {"r²SCAN": 0.14, "LAK": 0.15, "HSE06": 0.16}}, {"nucleus": "¹¹⁵In of atom 9", "is": "a metal with a share of the trapped electrons", "neighbours": "O at 2.20, 2.28 and 2.45 Å; H at 2.43 Å; nearest metal Zn at 3.08 Å", "from_the_defect_Å": 1.79, "in_the_perfect_film": "O at 2.14, 2.14, 2.20, 2.22 and 2.28 Å; nearest metal Ga at 3.13 Å", "moved_from_there_Å": 0.37, "s_electrons_gained_in_r²SCAN": 0.27, "in_the_perfect_film_in_r²SCAN": {"C_Q_MHz": 223, "η": 0.43}, "C_Q_MHz": {"r²SCAN": -288, "LAK": -299, "HSE06": -308}, "η": {"r²SCAN": 0.73, "LAK": 0.7, "HSE06": 0.7}}], "other_atoms_within_4_Å": {"columns": "the atom (and its neighbours), its distance from the defect in Å, C_Q in MHz in the perfect film in r²SCAN, the same here in r²SCAN, LAK and HSE06, and η here in r²SCAN", "rows": ["Zn 36 (4 O and 1 H, was 4 O) 1.96 -33.7 -29.8 -30.2 -30.8 0.51", "In 3 (5 O, was 6 O) 2.20 226 232 229 246 0.80", "Ga 34 (4 O, was 5 O) 2.39 18.6 24.4 24.5 25.3 0.48", "O 129 (InGaZn2) 2.41 1.31 -1.79 -1.71 -1.96 0.42", "O 133 (In2GaZn) 2.45 1.64 -1.52 -1.44 -1.69 0.92", "O 155 (InGaZn2) 2.80 3.35 2.81 2.74 2.89 0.77", "O 144 (InGaZn2, was InGaZn) 2.81 4.41 4.02 3.74 4.17 0.38", "O 100 (InGaZn) 2.89 2.87 -2.26 -2.15 -2.36 0.45", "O 95 (InGaZn) 2.93 4.64 4.65 4.47 4.78 0.11", "O 157 (In2Ga) 2.95 -5.09 4.74 4.45 4.97 0.92", "Zn 69 (4 O) 2.99 26.7 23.9 24.4 24.3 0.63", "Ga 30 (4 O) 3.06 -5.2 -8.9 -9.2 -9.4 0.53", "O 150 (GaZn2) 3.11 -1.99 3.12 3.02 3.26 0.49", "O 98 (In2Ga) 3.17 4.20 5.11 4.87 5.31 0.08", "Zn 44 (4 O) 3.21 18.7 24.6 25.0 24.8 0.72", "O 152 (InGaZn) 3.45 5.21 5.30 4.95 5.52 0.67", "O 80 (In2Ga2) 3.49 1.37 -1.48 -1.36 -1.57 0.86", "In 6 (6 O) 3.53 -257 -275 -273 -289 0.15", "Zn 68 (4 O) 3.64 13.4 13.5 13.8 13.6 0.73", "O 113 (In3Zn) 3.66 5.20 2.56 2.44 2.69 0.73", "Zn 45 (4 O) 3.97 18.4 -21.1 -21.4 -22.1 0.87", "O 90 (Ga2Zn2) 3.99 1.99 2.16 2.03 2.23 0.05", "O 156 (In2Zn2) 4.00 3.04 3.75 3.54 3.94 0.46"]}, "run_times": ["r²SCAN ground state, with core levels and field gradients, in VASP, 2 runs (162 atoms): 709 to 753 s each on 16 vCPUs (AMD EPYC).", "LAK ground state, with core levels and field gradients, in VASP (162 atoms): 597 s on 16 vCPUs (AMD EPYC).", "HSE06 ground state, with core levels and field gradients, in VASP (162 atoms): 2,933 s on 16 vCPUs (AMD EPYC)."]}